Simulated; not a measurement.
{"formula": "LiRhO2", "space_group": "Fd-3m", "property": "large polarons", "method": {"name": "r²SCAN, by Fröhlich's model and Feynman's solution of it, from the band masses, the Born charges and the vibrations at Γ", "program": "dft", "known_error": "In our tests on six simple semiconductors and halides, the electrons' coupling lay within 20% of the value that follows from measurements in five (listed by Devreese, arXiv:cond-mat/0004497) and was half of it in CuCl (whose measured phonon we took from memory), and holes, edges of d or f bands and compounds of Pb, Bi or Po weren't tested."}, "notes": ["Masses are in electron masses, at the polar phonons' energy from each band edge, and α is the Fröhlich coupling. The model leaves out short-range forces, which can trap a carrier whatever its α.", "Here k is in the reciprocal vectors of the cell that is given.", "The remaining notes are on the crystal's structure and ground state.", "A real form can lie above another if it is made at high pressure or temperature. DFT can also misrank two forms, as r²SCAN puts rutile above anatase, and hcp Co above bcc.", "In our tests on compounds of Rh, Ir, Pd, Pt or Au with oxygen or a halogen, the gap in r²SCAN was typically 30 to 50% narrower than HSE06's, which may itself be too wide."], "values": {"electron_frohlich_coupling": 2.17, "electron_polaron_binding_meV": 120, "electron_polaron_mass_m_e": 1.8, "hole_frohlich_coupling": 4.15, "hole_polaron_binding_meV": 237, "hole_polaron_mass_m_e": 17, "mean_longitudinal_polar_phonon_meV": 54}, "structure": {"origin_choice": 2, "cell": {"a": 8.479}, "sites": [["Li", "16c", 0, 0, 0], ["Rh", "16d", 0.5, 0.5, 0.5], ["O", "32e", 0.2571, 0.2571, 0.2571]], "relaxed_in": "r²SCAN", "starting_structure": "a calculated one from the Materials Project"}, "ground_state": {"method": "r²SCAN", "program": "dft", "energy_above_hull_meV_per_atom": 8, "magnetic_order": "none"}, "notes_on_the_results": {"notes": ["ε∞ is 6.14 and ε₀ is 23.7, and 1/ε∞ − 1/ε₀, as a mean over directions, is 0.121. The longitudinal polar modes that screen most lie between 21 and 77 meV. One mean stands for them only roughly.", "Electrons, at a point near k = (0.95, 0, 0): the conductivity mass is 1.2, and α uses ⟨√m⟩² = 1.2, over 2 bands. Summed over the polar modes, α is 2.17, and with a mean phonon of 54 meV the length √(ħ/2mω) is 7.7 Å. The polaron is bound by 120 meV, and its mass is 1.8. The bands' mixing, which is left out, would make the polaron heavier.", "Holes, at X: the conductivity mass is 6.3, and α uses ⟨√m⟩² = 4.4, over 2 bands. Summed over the polar modes, α is 4.15, and with a mean phonon of 54 meV the length √(ħ/2mω) is 4.0 Å. The polaron is bound by 237 meV, and its mass is 17. The bands' mixing, which is left out, would make the polaron heavier. So heavy a carrier, with so short a length, may really be a small polaron, which this model doesn't describe. Many carriers would lie further from the edge than the band was followed, so the conductivity mass and the polaron's mass are rough. The band is no ellipsoid, and by a rough estimate its warping could change the polaron's mass by a tenth to a fifth. Another valley at Γ, 0.09 eV further from the gap, is left out.", "Each band within 0.12 eV of an edge is calculated out to 0.4 Å⁻¹ from it, and interpolated smoothly between the calculated directions. The conductivity mass is from the carriers' mean squared speed in those bands, by Boltzmann's weights. Their kT is set to two fifths of the phonons' energy, so that a parabolic band's current would be carried at that energy.", "For the coupling and the range of masses, a band is taken as a parabola in each direction, which understates α and the polaron's mass where it flattens further out. Where it doesn't reach the phonons' energy, the parabola is fitted where it comes nearest to that, and is rough. In the coupling, a split-off band counts by its Boltzmann factor at 300 K, or is left out if it's over 0.04 eV away and flat in some direction. A polaron's mass is the conductivity mass times the factor that Feynman's whole solution gives for the ellipsoid that best fits its band.", "The remaining notes are on the crystal's structure and ground state.", "The crystal lies 8 meV per atom above another structure of this formula, a measured one (COD 1008161) in space group R-3m."]}, "run_times": {"this_property": ["r²SCAN DFPT Γ-point phonons, permittivity and Born charges with their ground state (16 atoms, 5×5×5 k-mesh, further k-points of its own for the field's response): 34 s on 16 vCPUs (Intel Xeon).", "r²SCAN DFPT Γ-point phonons with their ground state (16 atoms, 7×7×7 k-mesh): 57 s on 16 vCPUs (Intel Xeon).", "r²SCAN single point with band energies, 6 runs (16 atoms, 4×4×4 k-mesh): from 4 s (bands at 2 k-points) to 15 s (bands at 56 k-points) on 4 vCPUs (Intel Xeon), summing to 49 s.", "Together these used 28 vCPU-minutes."]}}